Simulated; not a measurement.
{"material": "amorphous Ta₀.₆P₀.₄O₂.₅ on GaN", "family": "amorphous insulators on GaN and silicon carbide", "design": {"channel": "GaN", "host": "Ta", "guest": "P", "share": 0.4, "nitrogen": 0}, "what": "one periodic stack of amorphous Ta₀.₆P₀.₄O₂.₅ and GaN(0001), with two interfaces", "formula": "Ga120Ta18H18N120O84P12", "method": "Quenched from the melt with the learned potential PET-MAD, and partly relaxed in r²SCAN with the channel's inner planes held. The barriers use this stack's line-up, HSE06 edges for the channel, and dielectric-dependent PBE0 edges for the vibrating glass. The channel is two mirrored halves, whose backs are capped with hydrogen and face each other across a gap.", "check_against_measurements": {"summary": "Barriers for holes were compared with 18 photoemission values from three groups, mostly of simple oxides on GaN. A change of insulator within one group's values was 0.63 eV off, against 1.03 eV for predicting no change, but among the metal oxides alone it was hardly better than predicting no change. Barriers for electrons failed the same check (1.6 eV off, no better than no change), and oxynitrides, the interface's own dipole and the other properties are unchecked.", "properties": {"barrier for holes": {"bar": "missed, with an error in a change of 0.63 eV, where 0.5 was allowed and predicting no change gives 1.03", "least_change_taken_as_resolved": "0.65 eV"}}, "failed": {"barrier for electrons": "an error in a change of 1.63 eV, against a bar of 0.50 and 1.60 for predicting no change"}}, "known_limit": "Against 12 measured cases on GaN and SiC, ten of this method's conduction edges were within about 0.8 eV, as often high as low. MgO's was about 3 eV too low, and that of an oxide of Al and Ti 1.5 eV too high. So a change in the barrier for electrons between insulators was no better than predicting none.", "caveats": ["By our own rule, a cell is partly crystallised if its cations' strongest Bragg peak is over half a perfect crystal's. Glassy ones have 0.15 to 0.4 of it, and some lie between.", "The hybrid's gaps of these glasses can miss those of real films by about 2 eV either way. Silica's is 9.9 eV against a measured 8.9 (Afanas'ev and Stesmans, 2000), and MgO's barriers on GaN are 2.3 eV for holes and 0.1 for electrons, against a measured 1.2 and 2.8 (Supardan and colleagues, 2019)."], "against_photoemission": "This very pair wasn't compared. In the check's Ta₂O₅ on GaN, the insulator's conduction edge over the channel's valence edge is 0.78 eV above one group's measured value, and the barrier for holes is 0.44 eV above one group's measured value. This design may miss by another amount.", "quench_ps": 13.8, "partly_crystallised": false, "strongest_bragg_peak_of_the_cations": 0.27, "barriers_ev": {"electrons": 1.506, "holes": 1.646}, "r2scan_gap_at_one_k_point_ev": 2.289, "largest_force_left_ev_angstrom": 0.076, "structure_from_learned_potential": {"lattice_angstrom": [[9.567, 5.524, 0.0], [-9.567, 5.524, 0.0], [0.0, 0.0, 47.284]], "sites_fractional": [["Ga", 0.997, 0.4998, 0.591], ["Ga", 0.17, 0.8361, 0.5918], ["Ga", 0.005, 0.0071, 0.5934], ["Ga", 0.1747, 0.3334, 0.5936], ["Ga", 0.3258, 0.6623, 0.595], ["Ga", 0.3344, 0.1639, 0.5917], ["Ga", 0.5018, 0.5063, 0.5938], ["Ga", 0.6722, 0.8335, 0.594], ["Ga", 0.5014, 0.999, 0.591], ["Ga", 0.6656, 0.3336, 0.5933], ["Ga", 0.8402, 0.6725, 0.5923], ["Ga", 0.8293, 0.1639, 0.5932], ["N", 0.1654, 0.6676, 0.579], ["N", 0.3359, 0.999, 0.5774], ["N", 0.1716, 0.168, 0.5785], ["N", 0.3348, 0.503, 0.5798], ["N", 0.4998, 0.8277, 0.5813], ["N", 0.5004, 0.3372, 0.5811], ["N", 0.6718, 0.669, 0.5797], ["N", 0.8347, 0.0008, 0.5796], ["N", 0.6662, 0.1692, 0.5792], ["N", 0.8289, 0.5002, 0.5793], ["N", 0.0051, 0.8401, 0.5795], ["N", 0.0014, 0.3304, 0.5813], ["Ga", 0.1675, 0.6674, 0.5381], ["Ga", 0.3334, 0.9998, 0.5373], ["Ga", 0.1672, 0.1666, 0.538], ["Ga", 0.3335, 0.5005, 0.5387], ["Ga", 0.4997, 0.8315, 0.5391], ["Ga", 0.5001, 0.3342, 0.539], ["Ga", 0.6673, 0.6671, 0.5386], ["Ga", 0.8335, 0.9997, 0.5386], ["Ga", 0.6667, 0.1673, 0.5381], ["Ga", 0.8322, 0.5, 0.5381], ["Ga", 0.0011, 0.8349, 0.5383], ["Ga", 0.0004, 0.3322, 0.539], ["N", 0.0, 0.5, 0.5249], ["N", 0.1667, 0.8333, 0.5249], ["N", 0.0, 0.0, 0.5249], ["N", 0.1667, 0.3333, 0.5249], ["N", 0.3333, 0.6667, 0.5249], ["N", 0.3333, 0.1667, 0.5249], ["N", 0.5, 0.5, 0.5249], ["N", 0.6667, 0.8333, 0.5249], ["N", 0.5, 0.0, 0.5249], ["N", 0.6667, 0.3333, 0.5249], ["N", 0.8333, 0.6667, 0.5249], ["N", 0.8333, 0.1667, 0.5249], ["Ga", 0.0, 0.5, 0.4835], ["Ga", 0.1667, 0.8333, 0.4835], ["Ga", 0.0, 0.0, 0.4835], ["Ga", 0.1667, 0.3333, 0.4835], ["Ga", 0.3333, 0.6667, 0.4835], ["Ga", 0.3333, 0.1667, 0.4835], ["Ga", 0.5, 0.5, 0.4835], ["Ga", 0.6667, 0.8333, 0.4835], ["Ga", 0.5, 0.0, 0.4835], ["Ga", 0.6667, 0.3333, 0.4835], ["Ga", 0.8333, 0.6667, 0.4835], ["Ga", 0.8333, 0.1667, 0.4835], ["N", 0.1667, 0.6667, 0.47], ["N", 0.3333, 1.0, 0.47], ["N", 0.1667, 0.1667, 0.47], ["N", 0.3333, 0.5, 0.47], ["N", 0.5, 0.8333, 0.47], ["N", 0.5, 0.3333, 0.47], ["N", 0.6667, 0.6667, 0.47], ["N", 0.8333, 1.0, 0.47], ["N", 0.6667, 0.1667, 0.47], ["N", 0.8333, 0.5, 0.47], ["N", 0.0, 0.8333, 0.47], ["N", 1.0, 0.3333, 0.47], ["Ga", 0.1667, 0.6667, 0.4286], ["Ga", 0.3333, 1.0, 0.4286], ["Ga", 0.1667, 0.1667, 0.4286], ["Ga", 0.3333, 0.5, 0.4286], ["Ga", 0.5, 0.8333, 0.4286], ["Ga", 0.5, 0.3333, 0.4286], ["Ga", 0.6667, 0.6667, 0.4286], ["Ga", 0.8333, 1.0, 0.4286], ["Ga", 0.6667, 0.1667, 0.4286], ["Ga", 0.8333, 0.5, 0.4286], ["Ga", 0.0, 0.8333, 0.4286], ["Ga", 1.0, 0.3333, 0.4286], ["N", 0.0, 0.5, 0.4151], ["N", 0.1667, 0.8333, 0.4151], ["N", 0.0, 0.0, 0.4151], ["N", 0.1667, 0.3333, 0.4151], ["N", 0.3333, 0.6667, 0.4151], ["N", 0.3333, 0.1667, 0.4151], ["N", 0.5, 0.5, 0.4151], ["N", 0.6667, 0.8333, 0.4151], ["N", 0.5, 0.0, 0.4151], ["N", 0.6667, 0.3333, 0.4151], ["N", 0.8333, 0.6667, 0.4151], ["N", 0.8333, 0.1667, 0.4151], ["Ga", 0.0, 0.5, 0.3737], ["Ga", 0.1667, 0.8333, 0.3737], ["Ga", 0.0, 0.0, 0.3737], ["Ga", 0.1667, 0.3333, 0.3737], ["Ga", 0.3333, 0.6667, 0.3737], ["Ga", 0.3333, 0.1667, 0.3737], ["Ga", 0.5, 0.5, 0.3737], ["Ga", 0.6667, 0.8333, 0.3737], ["Ga", 0.5, 0.0, 0.3737], ["Ga", 0.6667, 0.3333, 0.3737], ["Ga", 0.8333, 0.6667, 0.3737], ["Ga", 0.8333, 0.1667, 0.3737], ["N", 0.1667, 0.6667, 0.3601], ["N", 0.3333, 1.0, 0.3601], ["N", 0.1667, 0.1667, 0.3601], ["N", 0.3333, 0.5, 0.3601], ["N", 0.5, 0.8333, 0.3601], ["N", 0.5, 0.3333, 0.3601], ["N", 0.6667, 0.6667, 0.3601], ["N", 0.8333, 1.0, 0.3601], ["N", 0.6667, 0.1667, 0.3601], ["N", 0.8333, 0.5, 0.3601], ["N", 0.0, 0.8333, 0.3601], ["N", 1.0, 0.3333, 0.3601], ["H", 0.3333, 1.0, 0.3386], ["H", 0.1667, 0.1667, 0.3386], ["H", 0.3333, 0.5, 0.3386], ["H", 0.5, 0.8333, 0.3386], ["H", 0.6667, 0.6667, 0.3386], ["H", 0.6667, 0.1667, 0.3386], ["H", 0.8333, 0.5, 0.3386], ["H", 0.0, 0.8333, 0.3386], ["H", 1.0, 0.3333, 0.3386], ["Ga", 0.0049, 0.5011, 0.9995], ["Ga", 0.1636, 0.838, 0.9995], ["Ga", 0.9952, 0.9973, 0.0028], ["Ga", 0.1678, 0.33, 0.9982], ["Ga", 0.3339, 0.6678, 0.0001], ["Ga", 0.3321, 0.1637, 0.0008], ["Ga", 0.5002, 0.503, 0.9996], ["Ga", 0.6676, 0.8338, 0.0019], ["Ga", 0.4969, 0.9968, 0.002], ["Ga", 0.6636, 0.3293, 0.9992], ["Ga", 0.8351, 0.6679, 0.9985], ["Ga", 0.8309, 0.1653, 0.9987], ["N", 0.1688, 0.6717, 0.0127], ["N", 0.3311, 0.9993, 0.0146], ["N", 0.166, 0.1651, 0.0137], ["N", 0.3306, 0.4983, 0.0131], ["N", 0.499, 0.832, 0.0146], ["N", 0.4991, 0.3356, 0.0127], ["N", 0.6683, 0.6653, 0.0137], ["N", 0.8291, 0.0022, 0.0145], ["N", 0.6666, 0.1655, 0.0136], ["N", 0.8335, 0.4974, 0.0115], ["N", 0.9964, 0.8306, 0.0152], ["N", 0.0007, 0.3305, 0.0121], ["Ga", 0.1674, 0.6681, 0.0544], ["Ga", 0.3324, 0.9996, 0.0552], ["Ga", 0.167, 0.167, 0.0549], ["Ga", 0.3328, 0.4995, 0.0544], ["Ga", 0.4997, 0.833, 0.0553], ["Ga", 0.5002, 0.334, 0.0545], ["Ga", 0.6675, 0.6662, 0.0548], ["Ga", 0.8325, 0.0007, 0.0553], ["Ga", 0.6674, 0.1667, 0.0547], ["Ga", 0.8335, 0.5, 0.0539], ["Ga", 0.9995, 0.8324, 0.0554], ["Ga", 0.0002, 0.3325, 0.054], ["N", 0.0, 0.5, 0.0685], ["N", 0.1667, 0.8333, 0.0685], ["N", 0.0, 0.0, 0.0685], ["N", 0.1667, 0.3333, 0.0685], ["N", 0.3333, 0.6667, 0.0685], ["N", 0.3333, 0.1667, 0.0685], ["N", 0.5, 0.5, 0.0685], ["N", 0.6667, 0.8333, 0.0685], ["N", 0.5, 0.0, 0.0685], ["N", 0.6667, 0.3333, 0.0685], ["N", 0.8333, 0.6667, 0.0685], ["N", 0.8333, 0.1667, 0.0685], ["Ga", 0.0, 0.5, 0.1099], ["Ga", 0.1667, 0.8333, 0.1099], ["Ga", 0.0, 0.0, 0.1099], ["Ga", 0.1667, 0.3333, 0.1099], ["Ga", 0.3333, 0.6667, 0.1099], ["Ga", 0.3333, 0.1667, 0.1099], ["Ga", 0.5, 0.5, 0.1099], ["Ga", 0.6667, 0.8333, 0.1099], ["Ga", 0.5, 0.0, 0.1099], ["Ga", 0.6667, 0.3333, 0.1099], ["Ga", 0.8333, 0.6667, 0.1099], ["Ga", 0.8333, 0.1667, 0.1099], ["N", 0.1667, 0.6667, 0.1234], ["N", 0.3333, 1.0, 0.1234], ["N", 0.1667, 0.1667, 0.1234], ["N", 0.3333, 0.5, 0.1234], ["N", 0.5, 0.8333, 0.1234], ["N", 0.5, 0.3333, 0.1234], ["N", 0.6667, 0.6667, 0.1234], ["N", 0.8333, 1.0, 0.1234], ["N", 0.6667, 0.1667, 0.1234], ["N", 0.8333, 0.5, 0.1234], ["N", 0.0, 0.8333, 0.1234], ["N", 1.0, 0.3333, 0.1234], ["Ga", 0.1667, 0.6667, 0.1648], ["Ga", 0.3333, 1.0, 0.1648], ["Ga", 0.1667, 0.1667, 0.1648], ["Ga", 0.3333, 0.5, 0.1648], ["Ga", 0.5, 0.8333, 0.1648], ["Ga", 0.5, 0.3333, 0.1648], ["Ga", 0.6667, 0.6667, 0.1648], ["Ga", 0.8333, 1.0, 0.1648], ["Ga", 0.6667, 0.1667, 0.1648], ["Ga", 0.8333, 0.5, 0.1648], ["Ga", 0.0, 0.8333, 0.1648], ["Ga", 1.0, 0.3333, 0.1648], ["N", 0.0, 0.5, 0.1783], ["N", 0.1667, 0.8333, 0.1783], ["N", 0.0, 0.0, 0.1783], ["N", 0.1667, 0.3333, 0.1783], ["N", 0.3333, 0.6667, 0.1783], ["N", 0.3333, 0.1667, 0.1783], ["N", 0.5, 0.5, 0.1783], ["N", 0.6667, 0.8333, 0.1783], ["N", 0.5, 0.0, 0.1783], ["N", 0.6667, 0.3333, 0.1783], ["N", 0.8333, 0.6667, 0.1783], ["N", 0.8333, 0.1667, 0.1783], ["Ga", 0.0, 0.5, 0.2197], ["Ga", 0.1667, 0.8333, 0.2197], ["Ga", 0.0, 0.0, 0.2197], ["Ga", 0.1667, 0.3333, 0.2197], ["Ga", 0.3333, 0.6667, 0.2197], ["Ga", 0.3333, 0.1667, 0.2197], ["Ga", 0.5, 0.5, 0.2197], ["Ga", 0.6667, 0.8333, 0.2197], ["Ga", 0.5, 0.0, 0.2197], ["Ga", 0.6667, 0.3333, 0.2197], ["Ga", 0.8333, 0.6667, 0.2197], ["Ga", 0.8333, 0.1667, 0.2197], ["N", 0.1667, 0.6667, 0.2332], ["N", 0.3333, 1.0, 0.2332], ["N", 0.1667, 0.1667, 0.2332], ["N", 0.3333, 0.5, 0.2332], ["N", 0.5, 0.8333, 0.2332], ["N", 0.5, 0.3333, 0.2332], ["N", 0.6667, 0.6667, 0.2332], ["N", 0.8333, 1.0, 0.2332], ["N", 0.6667, 0.1667, 0.2332], ["N", 0.8333, 0.5, 0.2332], ["N", 0.0, 0.8333, 0.2332], ["N", 1.0, 0.3333, 0.2332], ["H", 0.3333, 1.0, 0.2548], ["H", 0.1667, 0.1667, 0.2548], ["H", 0.3333, 0.5, 0.2548], ["H", 0.5, 0.8333, 0.2548], ["H", 0.6667, 0.6667, 0.2548], ["H", 0.6667, 0.1667, 0.2548], ["H", 0.8333, 0.5, 0.2548], ["H", 0.0, 0.8333, 0.2548], ["H", 1.0, 0.3333, 0.2548], ["O", 0.6554, 0.5521, 0.8991], ["Ta", 0.4954, 0.4055, 0.8857], ["Ta", 0.097, 0.1991, 0.6583], ["O", 0.1834, 0.471, 0.9062], ["Ta", 0.1072, 0.5379, 0.6562], ["O", 0.012, 0.2731, 0.7492], ["O", 0.8898, 0.348, 0.922], ["O", 0.2299, 0.1529, 0.6751], ["O", 0.2189, 0.5692, 0.693], ["O", 0.8663, 0.1215, 0.9077], ["O", 0.8259, 0.8252, 0.9128], ["O", 0.383, 0.0795, 0.8382], ["O", 0.4961, 0.5411, 0.8061], ["O", 0.9293, 0.4645, 0.8314], ["O", 0.3585, 0.9991, 0.6729], ["O", 0.0239, 0.0576, 0.6306], ["O", 0.2048, 0.8625, 0.6312], ["O", 0.1372, 0.8644, 0.7885], ["Ta", 0.2572, 0.2286, 0.9336], ["O", 0.5106, 0.2973, 0.6756], ["O", 0.9542, 0.9777, 0.9655], ["O", 0.0379, 0.3457, 0.6585], ["O", 0.5328, 0.155, 0.7186], ["Ta", 0.0711, 0.5233, 0.9238], ["Ta", 0.8957, 0.6965, 0.668], ["O", 0.2799, 0.3541, 0.7803], ["O", 0.1952, 0.311, 0.9597], ["P", 0.3785, 0.3989, 0.8063], ["P", 0.8549, 0.1913, 0.7573], ["O", 0.6252, 0.2838, 0.9615], ["O", 0.0543, 0.0809, 0.7201], ["P", 0.8938, 0.8196, 0.8415], ["O", 0.7742, 0.2078, 0.8623], ["O", 0.791, 0.0396, 0.7586], ["O", 0.3729, 0.6706, 0.9612], ["O", 0.1765, 0.3225, 0.6991], ["P", 0.0557, 0.9456, 0.7165], ["O", 0.9841, 0.5592, 0.889], ["Ta", 0.1844, 0.2634, 0.7458], ["O", 0.9981, 0.8763, 0.6876], ["P", 0.6554, 0.348, 0.6638], ["O", 0.655, 0.1368, 0.9192], ["O", 0.3455, 0.9821, 0.9114], ["O", 0.6382, 0.8085, 0.9633], ["Ta", 0.3566, 0.144, 0.6995], ["O", 0.4574, 0.2688, 0.9154], ["Ta", 0.2299, 0.422, 0.8674], ["O", 0.525, 0.5537, 0.6315], ["Ta", 0.4998, 0.1347, 0.9393], ["O", 0.9766, 0.5139, 0.6285], ["O", 0.4691, 0.9929, 0.9637], ["Ta", 0.8089, 0.2719, 0.8244], ["O", 0.8964, 0.0654, 0.6737], ["O", 0.2068, 0.9727, 0.7184], ["O", 0.5411, 0.8148, 0.6715], ["O", 0.2903, 0.3216, 0.8961], ["P", 0.2775, 0.4805, 0.7044], ["O", 0.4275, 0.2821, 0.8055], ["O", 0.2049, 0.7228, 0.922], ["O", 0.6575, 0.3118, 0.6332], ["O", 0.1119, 0.0691, 0.9231], ["Ta", 0.0166, 0.9115, 0.7791], ["O", 0.0617, 0.5119, 0.9626], ["P", 0.5094, 0.6792, 0.9513], ["O", 0.2214, 0.7981, 0.8722], ["O", 0.0767, 0.8383, 0.9062], ["O", 0.2934, 0.4791, 0.7363], ["O", 0.3359, 0.2466, 0.7291], ["Ta", 0.7217, 0.9913, 0.659], ["O", 0.8216, 0.1596, 0.9588], ["O", 0.4192, 0.5281, 0.6889], ["O", 0.8672, 0.1335, 0.8246], ["Ta", 0.5627, 0.6636, 0.6639], ["O", 0.8375, 0.2709, 0.7823], ["O", 0.1857, 0.5545, 0.8514], ["O", 0.1355, 0.8689, 0.9626], ["O", 0.3424, 0.161, 0.9611], ["O", 0.4686, 0.9755, 0.6299], ["P", 0.8096, 0.1897, 0.9277], ["O", 0.4433, 0.5376, 0.8712], ["O", 0.3544, 0.1246, 0.629], ["O", 0.952, 0.9657, 0.8544], ["P", 0.2177, 0.845, 0.9032], ["O", 0.8576, 0.6893, 0.96], ["P", 0.6701, 0.1728, 0.7083], ["O", 0.7014, 0.9112, 0.8731], ["O", 0.6983, 0.8393, 0.6333], ["O", 0.6241, 0.2404, 0.8162], ["O", 0.0559, 0.2556, 0.867], ["O", 0.0272, 0.6414, 0.6763], ["Ta", 0.8669, 0.0941, 0.8648], ["O", 0.7468, 0.5019, 0.6691], ["O", 0.7614, 0.1158, 0.63], ["O", 0.966, 0.8402, 0.74], ["Ta", 0.6745, 0.7441, 0.8911], ["O", 0.73, 0.7091, 0.6812], ["O", 0.5398, 0.3357, 0.8532], ["Ta", 0.9845, 0.8605, 0.9422], ["O", 0.2777, 0.3569, 0.8324], ["O", 0.886, 0.7182, 0.6305], ["P", 0.4836, 0.2198, 0.829], ["O", 0.2648, 0.6174, 0.6325], ["O", 0.5221, 0.6967, 0.9188], ["P", 0.3444, 0.99, 0.6409], ["O", 0.7287, 0.2847, 0.6831], ["O", 0.6575, 0.0447, 0.6947], ["O", 0.2196, 0.3189, 0.6306], ["O", 0.9885, 0.7532, 0.8438], ["O", 0.7854, 0.2388, 0.731], ["O", 0.5071, 0.5421, 0.96], ["Ta", 0.0606, 0.628, 0.8551], ["O", 0.7531, 0.716, 0.8544], ["O", 0.8782, 0.8362, 0.8092], ["O", 0.115, 0.1015, 0.7725]]}, "structure_after_r2scan": {"lattice_angstrom": [[9.567, 5.524, 0.0], [-9.567, 5.524, 0.0], [0.0, 0.0, 47.284]], "sites_fractional": [["Ga", 0.9971, 0.4993, 0.5912], ["Ga", 0.1697, 0.8353, 0.592], ["Ga", 0.0045, 0.0066, 0.5939], ["Ga", 0.1741, 0.3327, 0.5938], ["Ga", 0.3252, 0.6609, 0.5954], ["Ga", 0.3344, 0.1634, 0.592], ["Ga", 0.5014, 0.5055, 0.594], ["Ga", 0.6719, 0.8329, 0.5941], ["Ga", 0.5011, 0.9983, 0.5913], ["Ga", 0.6657, 0.3334, 0.5935], ["Ga", 0.8399, 0.6719, 0.5928], ["Ga", 0.8288, 0.1631, 0.5935], ["N", 0.1657, 0.6672, 0.5792], ["N", 0.3357, 0.9985, 0.5775], ["N", 0.1715, 0.1674, 0.5788], ["N", 0.3346, 0.5023, 0.5799], ["N", 0.4994, 0.8273, 0.5815], ["N", 0.5003, 0.3364, 0.5811], ["N", 0.6717, 0.6684, 0.5799], ["N", 0.8344, 0.0004, 0.5798], ["N", 0.6659, 0.1687, 0.5794], ["N", 0.8291, 0.5, 0.5794], ["N", 0.0049, 0.8395, 0.5799], ["N", 0.0009, 0.3298, 0.5814], ["Ga", 0.1676, 0.6674, 0.5383], ["Ga", 0.3334, 0.9998, 0.5374], ["Ga", 0.1671, 0.1666, 0.5382], ["Ga", 0.3335, 0.5005, 0.5388], ["Ga", 0.4996, 0.8314, 0.5393], ["Ga", 0.5, 0.3341, 0.539], ["Ga", 0.6674, 0.6671, 0.5387], ["Ga", 0.8335, 0.9998, 0.5387], ["Ga", 0.6667, 0.1672, 0.5382], ["Ga", 0.8321, 0.5001, 0.5382], ["Ga", 0.001, 0.8349, 0.5386], ["Ga", 0.0004, 0.3321, 0.5391], ["N", 0.0, 0.5, 0.5249], ["N", 0.1667, 0.8333, 0.5249], ["N", 0.0, 0.0, 0.5249], ["N", 0.1667, 0.3333, 0.5249], ["N", 0.3333, 0.6667, 0.5249], ["N", 0.3333, 0.1667, 0.5249], ["N", 0.5, 0.5, 0.5249], ["N", 0.6667, 0.8333, 0.5249], ["N", 0.5, 0.0, 0.5249], ["N", 0.6667, 0.3333, 0.5249], ["N", 0.8333, 0.6667, 0.5249], ["N", 0.8333, 0.1667, 0.5249], ["Ga", 0.0, 0.5, 0.4835], ["Ga", 0.1667, 0.8333, 0.4835], ["Ga", 0.0, 0.0, 0.4835], ["Ga", 0.1667, 0.3333, 0.4835], ["Ga", 0.3333, 0.6667, 0.4835], ["Ga", 0.3333, 0.1667, 0.4835], ["Ga", 0.5, 0.5, 0.4835], ["Ga", 0.6667, 0.8333, 0.4835], ["Ga", 0.5, 0.0, 0.4835], ["Ga", 0.6667, 0.3333, 0.4835], ["Ga", 0.8333, 0.6667, 0.4835], ["Ga", 0.8333, 0.1667, 0.4835], ["N", 0.1667, 0.6667, 0.47], ["N", 0.3333, 1.0, 0.47], ["N", 0.1667, 0.1667, 0.47], ["N", 0.3333, 0.5, 0.47], ["N", 0.5, 0.8333, 0.47], ["N", 0.5, 0.3333, 0.47], ["N", 0.6667, 0.6667, 0.47], ["N", 0.8333, 1.0, 0.47], ["N", 0.6667, 0.1667, 0.47], ["N", 0.8333, 0.5, 0.47], ["N", 0.0, 0.8333, 0.47], ["N", 1.0, 0.3333, 0.47], ["Ga", 0.1667, 0.6667, 0.4286], ["Ga", 0.3333, 1.0, 0.4286], ["Ga", 0.1667, 0.1667, 0.4286], ["Ga", 0.3333, 0.5, 0.4286], ["Ga", 0.5, 0.8333, 0.4286], ["Ga", 0.5, 0.3333, 0.4286], ["Ga", 0.6667, 0.6667, 0.4286], ["Ga", 0.8333, 1.0, 0.4286], ["Ga", 0.6667, 0.1667, 0.4286], ["Ga", 0.8333, 0.5, 0.4286], ["Ga", 0.0, 0.8333, 0.4286], ["Ga", 1.0, 0.3333, 0.4286], ["N", 0.0, 0.5, 0.4151], ["N", 0.1667, 0.8333, 0.4151], ["N", 0.0, 0.0, 0.4151], ["N", 0.1667, 0.3333, 0.4151], ["N", 0.3333, 0.6667, 0.4151], ["N", 0.3333, 0.1667, 0.4151], ["N", 0.5, 0.5, 0.4151], ["N", 0.6667, 0.8333, 0.4151], ["N", 0.5, 0.0, 0.4151], ["N", 0.6667, 0.3333, 0.4151], ["N", 0.8333, 0.6667, 0.4151], ["N", 0.8333, 0.1667, 0.4151], ["Ga", 0.0, 0.5, 0.3737], ["Ga", 0.1667, 0.8333, 0.3737], ["Ga", 0.0, 0.0, 0.3737], ["Ga", 0.1667, 0.3333, 0.3737], ["Ga", 0.3333, 0.6667, 0.3737], ["Ga", 0.3333, 0.1667, 0.3737], ["Ga", 0.5, 0.5, 0.3737], ["Ga", 0.6667, 0.8333, 0.3737], ["Ga", 0.5, 0.0, 0.3737], ["Ga", 0.6667, 0.3333, 0.3737], ["Ga", 0.8333, 0.6667, 0.3737], ["Ga", 0.8333, 0.1667, 0.3737], ["N", 0.1667, 0.6667, 0.3601], ["N", 0.3333, 1.0, 0.3601], ["N", 0.1667, 0.1667, 0.3601], ["N", 0.3333, 0.5, 0.3601], ["N", 0.5, 0.8333, 0.3601], ["N", 0.5, 0.3333, 0.3601], ["N", 0.6667, 0.6667, 0.3601], ["N", 0.8333, 1.0, 0.3601], ["N", 0.6667, 0.1667, 0.3601], ["N", 0.8333, 0.5, 0.3601], ["N", 0.0, 0.8333, 0.3601], ["N", 1.0, 0.3333, 0.3601], ["H", 0.3333, 1.0, 0.3386], ["H", 0.1667, 0.1667, 0.3386], ["H", 0.3333, 0.5, 0.3386], ["H", 0.5, 0.8333, 0.3386], ["H", 0.6667, 0.6667, 0.3386], ["H", 0.6667, 0.1667, 0.3386], ["H", 0.8333, 0.5, 0.3386], ["H", 0.0, 0.8333, 0.3386], ["H", 1.0, 0.3333, 0.3386], ["Ga", 0.0048, 0.5012, 0.9996], ["Ga", 0.1636, 0.8388, 0.9996], ["Ga", 0.9946, 0.9975, 0.0028], ["Ga", 0.1681, 0.3307, 0.9985], ["Ga", 0.3334, 0.6679, 0.0003], ["Ga", 0.3319, 0.1641, 0.0008], ["Ga", 0.5001, 0.5038, 0.9998], ["Ga", 0.6673, 0.8341, 0.002], ["Ga", 0.4968, 0.997, 0.0022], ["Ga", 0.6632, 0.3292, 0.9992], ["Ga", 0.8352, 0.6682, 0.9987], ["Ga", 0.8309, 0.1657, 0.9989], ["N", 0.1686, 0.672, 0.0128], ["N", 0.3312, 0.0, 0.0147], ["N", 0.1659, 0.1651, 0.0137], ["N", 0.3308, 0.4988, 0.0133], ["N", 0.4987, 0.8321, 0.0148], ["N", 0.4991, 0.3361, 0.0127], ["N", 0.6686, 0.6659, 0.0137], ["N", 0.8288, 0.0025, 0.0146], ["N", 0.6665, 0.1658, 0.0137], ["N", 0.8334, 0.4974, 0.0115], ["N", 0.9964, 0.8311, 0.0153], ["N", 0.0007, 0.3308, 0.0122], ["Ga", 0.1674, 0.6682, 0.0544], ["Ga", 0.3323, 0.9996, 0.0553], ["Ga", 0.1669, 0.1669, 0.0549], ["Ga", 0.3328, 0.4996, 0.0546], ["Ga", 0.4996, 0.8331, 0.0554], ["Ga", 0.5001, 0.3341, 0.0544], ["Ga", 0.6676, 0.6663, 0.0548], ["Ga", 0.8324, 0.0007, 0.0554], ["Ga", 0.6672, 0.1667, 0.0548], ["Ga", 0.8334, 0.5, 0.0539], ["Ga", 0.9995, 0.8324, 0.0554], ["Ga", 0.0003, 0.3325, 0.0541], ["N", 0.0, 0.5, 0.0685], ["N", 0.1667, 0.8333, 0.0685], ["N", 0.0, 0.0, 0.0685], ["N", 0.1667, 0.3333, 0.0685], ["N", 0.3333, 0.6667, 0.0685], ["N", 0.3333, 0.1667, 0.0685], ["N", 0.5, 0.5, 0.0685], ["N", 0.6667, 0.8333, 0.0685], ["N", 0.5, 0.0, 0.0685], ["N", 0.6667, 0.3333, 0.0685], ["N", 0.8333, 0.6667, 0.0685], ["N", 0.8333, 0.1667, 0.0685], ["Ga", 0.0, 0.5, 0.1099], ["Ga", 0.1667, 0.8333, 0.1099], ["Ga", 0.0, 0.0, 0.1099], ["Ga", 0.1667, 0.3333, 0.1099], ["Ga", 0.3333, 0.6667, 0.1099], ["Ga", 0.3333, 0.1667, 0.1099], ["Ga", 0.5, 0.5, 0.1099], ["Ga", 0.6667, 0.8333, 0.1099], ["Ga", 0.5, 0.0, 0.1099], ["Ga", 0.6667, 0.3333, 0.1099], ["Ga", 0.8333, 0.6667, 0.1099], ["Ga", 0.8333, 0.1667, 0.1099], ["N", 0.1667, 0.6667, 0.1234], ["N", 0.3333, 1.0, 0.1234], ["N", 0.1667, 0.1667, 0.1234], ["N", 0.3333, 0.5, 0.1234], ["N", 0.5, 0.8333, 0.1234], ["N", 0.5, 0.3333, 0.1234], ["N", 0.6667, 0.6667, 0.1234], ["N", 0.8333, 1.0, 0.1234], ["N", 0.6667, 0.1667, 0.1234], ["N", 0.8333, 0.5, 0.1234], ["N", 0.0, 0.8333, 0.1234], ["N", 1.0, 0.3333, 0.1234], ["Ga", 0.1667, 0.6667, 0.1648], ["Ga", 0.3333, 1.0, 0.1648], ["Ga", 0.1667, 0.1667, 0.1648], ["Ga", 0.3333, 0.5, 0.1648], ["Ga", 0.5, 0.8333, 0.1648], ["Ga", 0.5, 0.3333, 0.1648], ["Ga", 0.6667, 0.6667, 0.1648], ["Ga", 0.8333, 1.0, 0.1648], ["Ga", 0.6667, 0.1667, 0.1648], ["Ga", 0.8333, 0.5, 0.1648], ["Ga", 0.0, 0.8333, 0.1648], ["Ga", 1.0, 0.3333, 0.1648], ["N", 0.0, 0.5, 0.1783], ["N", 0.1667, 0.8333, 0.1783], ["N", 0.0, 0.0, 0.1783], ["N", 0.1667, 0.3333, 0.1783], ["N", 0.3333, 0.6667, 0.1783], ["N", 0.3333, 0.1667, 0.1783], ["N", 0.5, 0.5, 0.1783], ["N", 0.6667, 0.8333, 0.1783], ["N", 0.5, 0.0, 0.1783], ["N", 0.6667, 0.3333, 0.1783], ["N", 0.8333, 0.6667, 0.1783], ["N", 0.8333, 0.1667, 0.1783], ["Ga", 0.0, 0.5, 0.2197], ["Ga", 0.1667, 0.8333, 0.2197], ["Ga", 0.0, 0.0, 0.2197], ["Ga", 0.1667, 0.3333, 0.2197], ["Ga", 0.3333, 0.6667, 0.2197], ["Ga", 0.3333, 0.1667, 0.2197], ["Ga", 0.5, 0.5, 0.2197], ["Ga", 0.6667, 0.8333, 0.2197], ["Ga", 0.5, 0.0, 0.2197], ["Ga", 0.6667, 0.3333, 0.2197], ["Ga", 0.8333, 0.6667, 0.2197], ["Ga", 0.8333, 0.1667, 0.2197], ["N", 0.1667, 0.6667, 0.2332], ["N", 0.3333, 1.0, 0.2332], ["N", 0.1667, 0.1667, 0.2332], ["N", 0.3333, 0.5, 0.2332], ["N", 0.5, 0.8333, 0.2332], ["N", 0.5, 0.3333, 0.2332], ["N", 0.6667, 0.6667, 0.2332], ["N", 0.8333, 1.0, 0.2332], ["N", 0.6667, 0.1667, 0.2332], ["N", 0.8333, 0.5, 0.2332], ["N", 0.0, 0.8333, 0.2332], ["N", 1.0, 0.3333, 0.2332], ["H", 0.3333, 1.0, 0.2548], ["H", 0.1667, 0.1667, 0.2548], ["H", 0.3333, 0.5, 0.2548], ["H", 0.5, 0.8333, 0.2548], ["H", 0.6667, 0.6667, 0.2548], ["H", 0.6667, 0.1667, 0.2548], ["H", 0.8333, 0.5, 0.2548], ["H", 0.0, 0.8333, 0.2548], ["H", 1.0, 0.3333, 0.2548], ["O", 0.6556, 0.5538, 0.9007], ["Ta", 0.4995, 0.4072, 0.8863], ["Ta", 0.0943, 0.1987, 0.6588], ["O", 0.1839, 0.4716, 0.9066], ["Ta", 0.1061, 0.5385, 0.6565], ["O", 0.0115, 0.2756, 0.75], ["O", 0.8879, 0.3471, 0.922], ["O", 0.2272, 0.152, 0.6756], ["O", 0.2142, 0.5678, 0.6939], ["O", 0.8685, 0.1214, 0.9084], ["O", 0.8228, 0.8248, 0.9134], ["O", 0.3869, 0.0779, 0.8445], ["O", 0.5103, 0.5245, 0.8074], ["O", 0.9266, 0.4605, 0.8319], ["O", 0.3558, 0.9974, 0.6731], ["O", 0.0217, 0.0555, 0.6312], ["O", 0.2053, 0.8602, 0.6314], ["O", 0.138, 0.8752, 0.7917], ["Ta", 0.2587, 0.2299, 0.9338], ["O", 0.5094, 0.2961, 0.676], ["O", 0.9514, 0.9765, 0.9657], ["O", 0.0348, 0.3465, 0.6594], ["O", 0.5313, 0.1523, 0.7186], ["Ta", 0.0698, 0.5224, 0.9238], ["Ta", 0.8922, 0.6959, 0.6687], ["O", 0.2902, 0.3548, 0.7802], ["O", 0.1973, 0.3117, 0.9603], ["P", 0.3817, 0.3899, 0.807], ["P", 0.8541, 0.1913, 0.7575], ["O", 0.6256, 0.2822, 0.9616], ["O", 0.0547, 0.0791, 0.7216], ["P", 0.8903, 0.8174, 0.8422], ["O", 0.7745, 0.2067, 0.8629], ["O", 0.7915, 0.0396, 0.7589], ["O", 0.3709, 0.6707, 0.9615], ["O", 0.173, 0.3206, 0.6997], ["P", 0.0563, 0.9437, 0.7179], ["O", 0.9833, 0.5586, 0.8888], ["Ta", 0.1833, 0.2619, 0.7464], ["O", 0.9938, 0.873, 0.6894], ["P", 0.6545, 0.3475, 0.6642], ["O", 0.655, 0.1333, 0.9197], ["O", 0.3447, 0.9808, 0.9117], ["O", 0.636, 0.8089, 0.9636], ["Ta", 0.3556, 0.1434, 0.6997], ["O", 0.4583, 0.2676, 0.9156], ["Ta", 0.2317, 0.4229, 0.8676], ["O", 0.5203, 0.5501, 0.6318], ["Ta", 0.4995, 0.133, 0.9394], ["O", 0.9773, 0.5147, 0.6285], ["O", 0.4683, 0.9924, 0.9641], ["Ta", 0.8059, 0.269, 0.8246], ["O", 0.8954, 0.0651, 0.6744], ["O", 0.2079, 0.9719, 0.719], ["O", 0.5369, 0.8137, 0.671], ["O", 0.2947, 0.3249, 0.8966], ["P", 0.2731, 0.479, 0.705], ["O", 0.4116, 0.2597, 0.8083], ["O", 0.2026, 0.7225, 0.9224], ["O", 0.6578, 0.3151, 0.6335], ["O", 0.1131, 0.0697, 0.9239], ["Ta", 0.0146, 0.9155, 0.7807], ["O", 0.0601, 0.5108, 0.9626], ["P", 0.5075, 0.6798, 0.9515], ["O", 0.2196, 0.7964, 0.8726], ["O", 0.0763, 0.8399, 0.9064], ["O", 0.2886, 0.4772, 0.7369], ["O", 0.3343, 0.2446, 0.7295], ["Ta", 0.7208, 0.9898, 0.6591], ["O", 0.8232, 0.1611, 0.9592], ["O", 0.4148, 0.5274, 0.6895], ["O", 0.8702, 0.1351, 0.8251], ["Ta", 0.5575, 0.6616, 0.6639], ["O", 0.8321, 0.2683, 0.7824], ["O", 0.1863, 0.5541, 0.8517], ["O", 0.1349, 0.8697, 0.9628], ["O", 0.3432, 0.1608, 0.9612], ["O", 0.4704, 0.9794, 0.6302], ["P", 0.8102, 0.1893, 0.9281], ["O", 0.4453, 0.5384, 0.8717], ["O", 0.3502, 0.1232, 0.6294], ["O", 0.9513, 0.9631, 0.8552], ["P", 0.2163, 0.8444, 0.9034], ["O", 0.8584, 0.6893, 0.9601], ["P", 0.6687, 0.1699, 0.7084], ["O", 0.702, 0.9133, 0.8737], ["O", 0.6971, 0.8383, 0.6334], ["O", 0.6166, 0.2277, 0.8175], ["O", 0.059, 0.2546, 0.8678], ["O", 0.0228, 0.6395, 0.6767], ["Ta", 0.8679, 0.0949, 0.8653], ["O", 0.7452, 0.5003, 0.6707], ["O", 0.7634, 0.1164, 0.6305], ["O", 0.9712, 0.84, 0.7419], ["Ta", 0.6721, 0.7447, 0.8914], ["O", 0.7244, 0.7077, 0.6815], ["O", 0.5461, 0.3393, 0.8537], ["Ta", 0.9837, 0.8612, 0.9423], ["O", 0.2785, 0.3603, 0.8323], ["O", 0.8827, 0.7159, 0.6311], ["P", 0.4817, 0.2125, 0.8319], ["O", 0.2654, 0.616, 0.6331], ["O", 0.5194, 0.6974, 0.9191], ["P", 0.3434, 0.9898, 0.6411], ["O", 0.7255, 0.2795, 0.6828], ["O", 0.6569, 0.0407, 0.6954], ["O", 0.2147, 0.319, 0.631], ["O", 0.9827, 0.749, 0.8447], ["O", 0.7839, 0.2378, 0.7311], ["O", 0.5057, 0.5429, 0.9603], ["Ta", 0.0605, 0.6272, 0.8551], ["O", 0.7491, 0.7146, 0.8551], ["O", 0.8724, 0.8339, 0.81], ["O", 0.1107, 0.1062, 0.774]]}, "definitions": "The barrier for holes is the channel's valence edge less the insulator's, and that for electrons is the insulator's conduction edge less the channel's. By our own rule, the glass's valence edge passes over one filled level for every 20 anions, which in oxides usually puts it 0.2 to 0.7 eV under the highest, and with nitrogen can put it further. Its conduction edge passes over up to as many empty levels that are spread over fewer than ten atoms.", "run_times": ["r²SCAN and HSE06 on the channel's crystal (4 atoms): 11 s on 16 vCPUs (Intel Xeon).", "melt, quench and vibrations of the glass with PET-MAD, 6 runs (105 atoms): 2,458 to 2,575 s each on 4 vCPUs (AMD EPYC).", "r²SCAN relaxation of the glass in the DFT code, 6 runs (105 atoms): 384 to 1,016 s each on 16 vCPUs (AMD EPYC, Intel Xeon).", "levels of the glass in the DFT code, once with HSE06 and twice with dielectric-dependent PBE0, 6 runs (105 atoms): 274 to 601 s each on 16 vCPUs (AMD EPYC, Intel Xeon).", "melt and quench of the insulator on the channel with PET-MAD, 10 runs (282 atoms): 1,013 to 1,696 s each on 16 vCPUs (AMD EPYC, Intel Xeon).", "r²SCAN relaxation of the stack in the DFT code, 10 runs (372 atoms): 425 to 1,345 s each on 16 vCPUs (AMD EPYC, Intel Xeon)."]}